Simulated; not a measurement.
{"formula": "Cs2BiWO4(PO4)", "space_group": "Ibca", "property": "lattice thermal conductivity", "of": {"temperature_K": 600}, "method": {"name": "the phonons' Boltzmann equation by relaxation times, with three-phonon and isotope scattering, and wave-like tunnelling between branches, on forces from r²SCAN", "program": "The DFT code and phono3py 4.13, with our own scripts for the force constants", "known_error": "In our tests near 300 K, some in PBEsol, crystals that were too anharmonic for this method or had imaginary modes came out at 0.3 to 4 times the measured value."}, "notes": ["Wavevectors q are in the reciprocal axes of the conventional cell.", "The vibrations are calculated without spin–orbit coupling, which can shift them with such heavy atoms.", "The remaining notes are on the crystal's structure and ground state.", "With spin–orbit coupling a gap in r²SCAN is usually too narrow, so it needn't be nearer the real one than the gap without."], "caution": "Some of these results are doubtful; see the notes after them.", "values": {"conductivity_W_per_m_K": null}, "structure": {"cell": {"a": 7.176, "b": 12.645, "c": 21.461}, "sites": [["Cs", "16f", 0.0309, 0.0852, 0.1592], ["Bi", "8d", 0.25, 0.335, 0], ["W", "8e", 0, 0.25, 0.3439], ["P", "8d", 0.25, 0.0736, 0], ["O", "16f", 0.0613, 0.1415, 0.7962], ["O", "16f", 0.0816, 0.1492, 0.0082], ["O", "16f", 0.199, 0.2162, 0.3906], ["O", "16f", 0.228, 0.0008, 0.5565]], "relaxed_in": "r²SCAN", "starting_structure": "a measured one from the Crystallography Open Database"}, "ground_state": {"method": "r²SCAN", "program": "dft", "energy_above_hull_meV_per_atom": 0, "magnetic_order": "none"}, "notes_on_the_results": {"notes": ["The conductivity isn't settled, since the fitted force constants give imaginary phonons, among them one of 5i cm⁻¹ at the zone-boundary point q = (0, 0, 1) (in the Brillouin zone of Ibca), moving the atoms mostly along b, with 35% of its kinetic energy on Cs, 26% on Bi, 21% on W and 14% on O, which may be the fit's error or a real instability.", "With the imaginary modes simply left out, phono3py gives 0.74 W/(m K) at 600 K, as a mean over directions, with principal values from 0.50 to 0.88. That is by relaxation times and tunnelling, and without four-phonon scattering. It may be far off, and counts as no value. In our test in DFT, five real crystals with modes of up to 110i cm⁻¹ came out at 0.3 to 1.9 times their measured conductivities.", "In its harmonic spectrum, by frozen waves, a mode at Γ or on the zone's boundary is too soft, beside the calculation's noise, to be sure of its frequency or that it's real.", "The remaining notes are on the crystal's structure and ground state.", "The ground state's band edges weren't searched for again with spin–orbit coupling, so its gap with that may be too wide.", "Without spin–orbit coupling, a wide gap in r²SCAN of an oxide of Bi is typically within about 10% of the measured edge of absorption."]}, "run_times": {"this_property": ["Drawing of randomly displaced supercells: 4 s on 4 vCPUs (Intel Xeon).", "r²SCAN single point, 40 runs: from 13 s (156 atoms, 1 k-point) to 2.8 min (260 atoms, 2 k-points) on 16 vCPUs, summing to 34 min.", "r²SCAN DFPT permittivity and Born charges with their ground state (52 atoms, 16 k-points, further k-points of its own for the field's response): 72 s on 16 vCPUs (Intel Xeon).", "phono3py, harmonic phonons, after a fit of force constants to given forces (52 atoms, 90 q-points): 7.7 min on 16 vCPUs (AMD EPYC).", "phono3py, phonon Boltzmann transport by relaxation times with three-phonon scattering, after a fit of force constants to given forces (52 atoms, 90 q-points): 13 min on 16 vCPUs (AMD EPYC).", "Together these used 15 vCPU-hours."]}}